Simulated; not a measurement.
{"formula": "GdCoH3", "space_group": "Cmcm", "property": "magnetic ground state among collinear orders", "method": {"name": "r²SCAN", "program": "dft", "known_error": "On insulators without a U in our tests, it told rightly whether a magnet has a net moment or is an antiferromagnet in 124 of 135, missed measured ordered moments by 0.4 μB on average, and gave an order to 9 of 22 that really have none. Its competing phases and elements may have used any of our builds. Put on one zero, their energies agreed within 0.13 meV per atom in nine of ten, but about one magnetic run in fifty ended in another state."}, "notes": ["The moments are spins alone, and a site's is that within a sphere whose radius is about 0.4 of its atom's shortest bond.", "r²SCAN puts the magnetic metals Cr, Fe and Co too low in energy beside many of their compounds, so this crystal's energy above the hull may be too high."], "caution": "Some of these results are doubtful; see the notes after them.", "structure": {"cell": {"a": 3.75, "b": 11.238, "c": 4.579}, "sites": [["Gd", "4c", 0, 0.1321, 0.25], ["Co", "4c", 0, 0.4194, 0.25], ["H", "4c", 0, 0.9236, 0.25], ["H", "8f", 0, 0.3176, 0.0059]], "relaxed_in": "r²SCAN", "starting_structure": "a calculated one from the Open Quantum Materials Database"}, "values": {"magnetic_order": "antiferromagnetic", "kind_of_order_is_decided_in_this_method": true, "net_moment_μB_per_formula_unit": 0.0, "site_moments_μB": {"Gd": [6.87, -6.87], "Co": [1.15, -1.15]}, "list_of_orders": [{"order": "the ground state's order (spins opposed in all of the Co–Co pairs at 2.95 Å, all at 3.64 Å, all at 5.93 Å, half at 5.95 Å and none of the Co–Gd pairs at 3.25 Å)", "energy_meV_per_magnetic_atom": -52}, {"order": "spins opposed in all of the Co–Co pairs at 2.95 Å, all at 3.64 Å, all at 5.93 Å, half at 5.95 Å and all of the Co–Gd pairs at 3.25 Å", "energy_meV_per_magnetic_atom": -45}, {"order": "spins opposed in all of the Co–Co pairs at 2.95 Å, none at 3.64 Å, none at 5.93 Å, all at 5.95 Å and none of the Co–Gd pairs at 3.25 Å", "energy_meV_per_magnetic_atom": -41}, {"order": "parallel spins", "energy_meV_per_magnetic_atom": 0}, {"order": "Co opposed to Gd (spins opposed in none of the Co–Co pairs at 2.95 Å, none at 3.64 Å, none at 5.93 Å, none at 5.95 Å and all of the Co–Gd pairs at 3.25 Å)", "energy_meV_per_magnetic_atom": 8.5}]}, "ground_state": {"method": "r²SCAN", "program": "dft", "energy_above_hull_meV_per_atom": 31}, "notes_on_the_results": {"notes": ["By their coarse meshes of k-points, the list's energies can be several meV off.", "Co spins are opposed in all of the Co–Co pairs at 2.92 Å and in all at 3.75 Å. Gd spins are opposed in half of the Gd–Gd pairs at 3.75 Å and in half at 3.97 Å.", "This is the lowest state found from 20 collinear starts. The list's distances and energies, per Gd or Co atom, are from rougher runs with fewer k-points, on the structure relaxed from parallel spins. With the two compared states relaxed and with the full k-points, this state lies 69 meV per Gd or Co atom below parallel spins. The list leaves out further states, from −23 up.", "In its magnetic order, a distortion strains the crystal by up to 0.3%, which is averaged out in the structure that is given.", "Calculated moments can open a gap as narrow as this crystal's in one that is really a metal, as r²SCAN's do in TaSe₂, though a real gap may also be wider."]}}